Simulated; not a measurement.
{"formula": "LaSb3Se6", "space_group": "P2_1/m", "property": "spin–orbit splittings at the band edges", "method": {"name": "r²SCAN with spin–orbit coupling", "program": "dft", "known_error": "In our tests on 11 semiconductors with no atom heavier than tellurium, r²SCAN's split-off energies were typically 5% under the measured ones (in Carrier and Wei, arXiv:cond-mat/0403409), while its gaps are usually too narrow, and its spin splittings have had only one test against measurement (Sakano et al., arXiv:1205.3005)."}, "notes": ["The bands, and so the gap, were made self-consistent with spin–orbit coupling, with no atom moved.", "The crystal has an inversion, which with time reversal keeps every level twofold, so no band's spins are split.", "Coordinates of k are in the reciprocal axes of the conventional cell.", "The remaining notes are on the crystal's structure and ground state.", "Without spin–orbit coupling, a narrow gap in r²SCAN+rVV10 of a compound of Sb, Te, Hg or Tl can be too wide as well as too narrow."], "values": {"r²SCAN_gap_without_the_coupling_eV": 0.91, "r²SCAN_gap_with_the_coupling_eV": 0.83, "valence_top_at": "near k = (0.07, 0, −0.51)", "conduction_bottom_at": "zone-boundary point k = (0.5, 0, 0)", "valence_spin_splitting_meV": 0, "valence_spin_splitting_coefficient_α_eV_Å": 0, "conduction_spin_splitting_meV": 0, "conduction_spin_splitting_coefficient_α_eV_Å": 0}, "structure": {"cell": {"a": 12.134, "b": 4.048, "c": 12.12, "beta": 104.7}, "sites": [["La", "2e", 0.1874, 0.25, 0.0328], ["Sb", "2e", 0.3384, 0.25, 0.4347], ["Sb", "2e", 0.5984, 0.25, 0.1517], ["Sb", "2e", 0.9625, 0.25, 0.6946], ["Se", "2e", 0.1252, 0.25, 0.4639], ["Se", "2e", 0.2521, 0.25, 0.7936], ["Se", "2e", 0.5982, 0.25, 0.4157], ["Se", "2e", 0.6133, 0.25, 0.9392], ["Se", "2e", 0.776, 0.25, 0.7639], ["Se", "2e", 0.9669, 0.25, 0.1176]], "relaxed_in": "r²SCAN+rVV10", "starting_structure": "a calculated one from the Open Quantum Materials Database"}, "ground_state": {"method": "r²SCAN+rVV10", "program": "dft", "energy_above_hull_meV_per_atom": 10, "magnetic_order": "none"}, "notes_on_the_results": {"notes": ["Without the coupling, neither edge is a threefold level that lies clear of the other bands, so no split-off energy is given."]}, "run_times": {"this_property": ["r²SCAN single point, 2 runs (20 atoms): 9 s (18 k-points) and 35 s (81 k-points) on 4 vCPUs.", "r²SCAN single point with band energies (20 atoms, 48 k-points, bands at 102 k-points): 90 s on 4 vCPUs (Intel Xeon 6975P-C).", "r²SCAN single point with band energies (20 atoms, 48 k-points, bands at 53 k-points): 27 s on 16 vCPUs (AMD EPYC).", "r²SCAN+SOC single point with band energies (20 atoms, 36 k-points, with a search for the band edges over many further k-points): 62 s on 16 vCPUs (AMD EPYC).", "Together these used 33 vCPU-minutes."]}}